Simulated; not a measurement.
{"formula": "YMgFe", "space_group": "Cmcm", "property": "magnetocrystalline anisotropy and orbital moments", "method": {"name": "r²SCAN with spin–orbit coupling, in the projected form, by second variation, summed by tetrahedra", "program": "dft", "known_error": "On 20 ferromagnetic metals in our tests, given their measured structures and orders, it had the measured easy direction for 16 and the anisotropy constant within a factor of two for 10, but another order can reverse its sign. r²SCAN has no unique form for spins that can tilt. On 60 random magnets with small cells, in the DFT code but with smearing, older PAW data and coarser k-meshes, the spin–orbit part in its multicollinear form, which we trust less, differed from the projected form's by a median of 21%, and had the other sign for 6. In the projected form, second variation came within 10% of self-consistent runs for 56 of the 58 of those that had both."}, "notes": ["These values belong to the calculated collinear order, which may well not be the real one, and another order would have others.", "The anisotropy is for 0 K, and includes the dipolar energy. We haven't tested the orbital moments against measurements.", "The remaining notes are on the crystal's structure and ground state.", "r²SCAN puts the magnetic metals Cr, Fe and Co too low in energy beside many of their compounds, so one that has been made can seem unstable, most of all where that element is among its competing phases.", "r²SCAN can give a metal moments that are too large, or that the real one lacks, and can choose the wrong order."], "structure": {"cell": {"a": 3.756, "b": 17.789, "c": 4.033}, "sites": [["Y", "4c", 0, 0.0915, 0.25], ["Mg", "4c", 0, 0.296, 0.25], ["Fe", "4c", 0, 0.4631, 0.25]], "relaxed_in": "r²SCAN", "starting_structure": "a calculated one from the Alexandria database"}, "values": {"anisotropy_constant_MJ_per_m3": 0.21, "anisotropy_energy_meV_per_magnetic_atom": 0.088, "easy_axis": "a", "hard_axis": "b", "direction_is_clear_of_the_k_point_error": true, "orbital_moments_μB": {"spins along a": {"Y": -0.009, "Fe": 0.051}, "spins along c": {"Y": -0.011, "Fe": 0.052}}}, "ground_state": {"method": "r²SCAN", "program": "dft", "energy_above_hull_meV_per_atom": 114, "magnetic_order": "antiferromagnetic"}, "notes_on_the_results": {"notes": ["In the calculated order, spins are parallel out to 7.89 Å, and opposed in 2/3 of the Fe–Fe pairs at 8.07 Å and in none at 8.53 Å. The real crystal's pattern can be another.", "Spin–orbit coupling is added to the collinear state by second variation. In r²SCAN the spin moments within atomic spheres are Y ±0.25, Mg ±0.04, Fe ±2.60 μB.", "The easiest direction is a. Spins along c cost 0.088 meV per magnetic atom more, and along b, the hardest, 0.176. The barrier between the first two is K = 0.210 MJ/m³, to within about 0.007 from the k-points and how they are summed.", "In meV per magnetic atom, the energy along c less that along a is made of +0.131 from spin–orbit coupling in second variation with smearing, −0.005 from removing the smearing and −0.038 from the dipolar fields between the atoms (without a sample's shape). Half the change in each element's spin–orbit energy is Y −0.016, Mg +0.001, Fe +0.141. That splits what two elements cause together equally between them, and would add up to the first part if second order were exact.", "Orbital moments are means over a site's atoms, projected on orthogonalised (Löwdin) atomic orbitals, in second variation, and positive where parallel to the atom's spin.", "The dipolar part is summed over the spin density of the run without spin–orbit coupling. It leaves out each atom's field on itself, taking an atom to be all the points that lie nearest to it.", "In its projected form, r²SCAN sees the spin density only along the direction that is being tested, so a tilt of the spins away from that direction has no exchange field.", "The finest k-mesh has 1,344 points. The directions' energies are summed on it by tetrahedra, which have no smearing but converge more slowly with the k-mesh. The density, the spin and orbital moments and the elements' shares have a Gaussian smearing of 0.1 eV. The PAW data and the cutoff, of 561 eV, are the defaults of the DFT code."]}, "run_times": {"this_property": ["r²SCAN single point (12 atoms, 168 k-points, spin-polarised): 12 s on 8 vCPUs (Intel Xeon).", "NumPy and SciPy, dipolar sum over the spin density: 4 s on 8 vCPUs (Intel Xeon).", "r²SCAN single point with force-theorem magnetic anisotropy, continued from the converged state (12 atoms, 168 k-points, 1,344-point k-mesh for the non-self-consistent bands, spin-polarised): 2.8 min on 8 vCPUs (Intel Xeon).", "Together these used 24 vCPU-minutes."]}}